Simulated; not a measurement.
{"formula": "Cs3PuF7", "space_group": "Cm", "property": "magnetic ordering temperature, exchange couplings and magnons", "method": {"name": "r²SCAN+U (U = 1 eV on Pu) fit to collinear orders' energies, with a classical Monte Carlo", "program": "The DFT code and UppASD 6.0.2", "known_error": "Our tests had too few crystals with such spins to give its error."}, "notes": ["These values belong to the calculated collinear order, which may well not be the real one, and another order would have others.", "The couplings are from the energies of collinear orders, with the relaxed crystal held. 10 runs were made, in cells of up to 22 atoms. The k-meshes have 18 to 27 points. The order's distortion, which is averaged out of the structure, is left out of these runs too. It lowers the calculated order, so the model can understate that order's stability and its ordering temperature.", "The remaining notes are on the crystal's structure and ground state.", "An order of f orbitals can distort a crystal far more here than it really does.", "With spin–orbit coupling a gap in r²SCAN+U is usually too narrow, so it needn't be nearer the real one than the gap without.", "r²SCAN+U can choose the wrong magnetic order, or give one to a crystal that really has none."], "caution": "The crystal's structure or ground state is in some doubt; see the notes after the results.", "values": {"curie_temperature_K": null}, "structure": {"cell": {"a": 9.98, "b": 9.071, "c": 7.521, "beta": 130.18}, "sites": [["Cs", "2a", 0, 0, 0], ["Cs", "4b", 0.0134, 0.2693, 0.5611], ["Pu", "2a", 0.5507, 0, 0.1036], ["F", "2a", 0.3682, 0, 0.1769], ["F", "2a", 0.6938, 0, 0.9708], ["F", "2a", 0.8325, 0, 0.4452], ["F", "4b", 0.1178, 0.278, 0.2711], ["F", "4b", 0.3817, 0.16, 0.8194]], "relaxed_in": "r²SCAN+U (U = 1 eV on Pu)", "starting_structure": "a calculated one from the Alexandria database"}, "ground_state": {"method": "r²SCAN+U", "program": "dft", "energy_above_hull_meV_per_atom": 14, "magnetic_order": "ferromagnetic", "kind_of_order_is_decided_in_this_method": false}, "notes_on_the_results": {"notes": ["Because of the f moments of Pu, none of the figures below is given as a value.", "They are fitted to E = −Σ J e·e over pairs of unit vectors, so a positive J favours parallel spins. There are 5 couplings, out to 9.1 Å, which take in those of longer bonds. They have as many terms as there are energies, so nothing tests the fit. The spins are Pu 4.0 μB, by the orders' net moments. Spin–orbit coupling is left out, and the functional describes the f moments of Pu badly, so what follows may be far from the truth.", "No coupling reaches 0.01 meV, so its spins are as good as free, and there are no values.", "The remaining notes are on the crystal's structure and ground state.", "The crystal lies 14 meV per atom above another structure of this formula, one built by analogy with a form of Cs₃NpF₇, in space group Cm too but with its atoms arranged differently.", "The ground state's moments on plutonium are the spins alone, without the orbital moments that spin–orbit coupling brings. The real moments on plutonium, and their order, may be quite different, or they may vanish.", "The magnetic order is undecided, since the lowest states are too close to rank with confidence.", "An order of the f orbitals strains the crystal by up to 1.1% and shifts atoms by up to 0.07 Å, which is averaged out in the structure that is given."]}, "run_times": {"this_property": ["r²SCAN+U single point, 8 runs (22 atoms, spin-polarised): from 88 s (3×3×3 k-mesh) to 5.1 min (24 k-points) on 16 vCPUs (Intel Xeon), summing to 26 min.", "r²SCAN+U single point, 2 runs (22 atoms, 18 k-points, spin-polarised): 7.1 to 8.8 min each on 4 vCPUs (AMD EPYC).", "Together these used 8.1 vCPU-hours."]}}